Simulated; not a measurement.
{"formula": "(C3H5ON2)(NO3)", "space_group": "Cc", "property": "refractive index and optical absorption", "method": {"name": "r²SCAN+rVV10 by independent particles, moved to HSE06's gap, without excitons, local fields, phonons or spin–orbit coupling", "program": "dft", "known_error": "In our tests on three crystals of molecules or rare-gas atoms the refractive index was 6 to 9% too high, partly because their relaxed cells are denser than the measured ones."}, "notes": ["Local fields, which are strong in a molecule or a molecular ion, would lower the index most along its bonds, and can halve the birefringence, though they hardly changed a carbonate's.", "The nitrate ion also absorbs light near 4.1 eV, by an excitation within the ion, which a band gap leaves out (in water at 303 nm: Holliman et al., 2017, Sci. Rep. 7, 11105).", "The onsets rest on HSE06's gap, which is too narrow in such crystals, and leave out excitons, which lower a real edge and so take back much of that error, or reverse it. In our two tests, that gap lay 0.3 and 0.4 eV above the measured edge of absorption.", "Coordinates of k are in the reciprocal axes of the conventional cell.", "The remaining notes are on the crystal's structure and ground state.", "In a crystal of molecules, the gap in r²SCAN+rVV10 was typically 35 to 45% narrower than by G₀W₀ in our tests."], "structure": {"cell": {"a": 3.463, "b": 17.273, "c": 8.976, "beta": 89.92}, "sites": [["C", "4a", 0, 0.0817, 0], ["C", "4a", 0.0193, 0.0949, 0.8505], ["C", "4a", 0.2573, 0.1978, 0.9684], ["H", "4a", 0.1788, 0.1529, 0.1836], ["H", "4a", 0.3676, 0.1629, 0.6374], ["H", "4a", 0.3902, 0.2533, 0.9874], ["H", "4a", 0.389, 0.4675, 0.5597], ["H", "4a", 0.4368, 0.4392, 0.2559], ["O", "4a", 0.0505, 0.4046, 0.0485], ["O", "4a", 0.0816, 0.4437, 0.8192], ["O", "4a", 0.2503, 0.2044, 0.7052], ["O", "4a", 0.271, 0.1618, 0.3735], ["N", "4a", 0.1445, 0.1459, 0.0697], ["N", "4a", 0.1809, 0.1671, 0.8356], ["N", "4a", 0.4683, 0.1037, 0.4114]], "relaxed_in": "r²SCAN+rVV10", "starting_structure": "a measured one from the Crystallography Open Database"}, "values": {"refractive_index_at_long_wavelengths": 1.68, "electronic_permittivity": 2.84, "refractive_index_at_589_nm": 1.71, "refractive_index_at_589_nm_by_polarisation": {"along a": 1.53, "along b": 1.75, "along c": 1.84}, "birefringence_at_long_wavelengths": 0.289, "birefringence_at_589_nm": 0.307, "abbe_number": 38, "onset_of_direct_absorption_at_1_per_μm_eV": 5.33, "onset_above_band_gap_eV": 0.1, "onset_of_direct_absorption_at_10_per_μm_eV": 5.62, "direct_absorption_at_589_nm_per_μm": 0, "efficiency_of_an_ideal_solar_cell_0.5_μm_thick_by_direct_absorption_percent": 0.0}, "ground_state": {"method": "r²SCAN+rVV10", "program": "dft", "energy_above_hull_meV_per_atom": 532, "magnetic_order": "none"}, "notes_on_the_results": {"notes": ["Every transition is moved up by 1.24 eV, which makes the least direct gap 5.32 eV, as in HSE06. The band gap in HSE06 is 5.23 eV, and without phonons nothing is absorbed between the two.", "The transition across r²SCAN+rVV10's least direct gap, at the zone-boundary point k = (0.5, 0.5, 0.5), is weak: its Kane energy 2|p|²/m is 0.05 eV, as a mean over polarisations. The first transition at that point whose mean Kane energy is 1 eV or more lies 1.15 eV higher.", "Some polarisation reaches 1 per μm at 5.32 eV, and at 5.55 eV all of them do, a spread of 0.23 eV. The first polarisation lies along b and the last at 37° from a, 90° apart.", "Up to 12 eV, the mean ε₂, smoothed by 0.1 eV, has 5 peaks, of which the lowest in energy and the most prominent are 0.92 at 5.7 eV, 6.6 at 6.9 eV, 5.9 at 7.4 eV and 1.8 at 8.2 eV.", "The remaining notes are on the crystal's structure and ground state.", "Its volume ends 6% smaller than in the measured structure from which it began. The calculation leaves out thermal and zero-point expansion."]}, "run_times": {"this_property": ["HSE06 single point with band energies (30 atoms, 24 k-points, bands at 5 k-points): 34 s on 16 vCPUs (AMD EPYC).", "r²SCAN+rVV10 single point with independent-particle optics (30 atoms, 81 k-points, 125 bands, k·p interpolation between the k-points): 25 s on 16 vCPUs (AMD EPYC).", "r²SCAN+rVV10 single point with independent-particle optics (30 atoms, 81 k-points, 1 k-point for the optics, 45 empty bands): 22 s on 16 vCPUs (AMD EPYC).", "Together these used 22 vCPU-minutes."]}}